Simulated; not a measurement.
{"kind": "a ferroelectric domain wall's energy and its barrier to moving", "material": "HfO₂", "phase": "the polar orthorhombic phase (Pca2₁), with its long axis a, its polar and spacer layers of oxygen stacked along b, and its polar axis c. Its non-polar parent is taken as the cubic fluorite", "condition": "a bulk crystal strained across its polar axis, by +3% along a and 0% along b, with c relaxed, as in a film", "wall": "180° wall on (100), with the tetragonal pattern reversed and the polar layers in register", "domains": "B is A under the operation (a,b,−c) about a cation's site of the cubic fluorite. The tetragonal pattern is the oxygen columns' alternating shift along a.", "route": "As the wall moves, the threefold oxygens pass through the cations' plane, into the next tetrahedron along c.", "method": "Plane-wave PAW DFT at 0 K, with no applied field and no zero-point energy, in our DFT code, whose builds are named with the runs below. The main method is r²SCAN+rVV10, on whose forces the structures were relaxed. The periodic cell has 120 sites and two walls, and is 54 Å long. Its first two vectors are the single domain's, and its third was free, under that domain's own stress, so that the energies are enthalpies. The two domains were joined at a plane and relaxed, from 1 start. The learned potential PET-MAD then relaxed 15 shaken or shifted copies of one wall, and DFT tried 1 of the other forms that it found. The step is a climbing elastic band of 7 images, on which one wall moves by 2.69 Å to its next like place, everywhere at once. PET-MAD relaxed 6 starting paths, and DFT 1 of them, with steps that the potential proposed. For those starts and steps, a rough term for long-range electric fields was added to the potential. All that was done again in r²SCAN and PBEsol, each from its own relaxed crystal. The values in LDA and HSE06 are single points on the main method's structures, stretched to each one's own lattice, which tend to agree better than separate relaxations would. Our DFT code's energies are on a 4×4×1 k-mesh through Γ, where the relaxations had it shifted, at a cutoff of 540 eV (510 in HSE06). Its search for lower electronic states was on for each of those points, which were closed shells, without spin. A real wall moves far more easily, by small nuclei and with the help of heat.", "numerical_checks": "In a few early wurtzites and PbTiO₃, VASP's wall energies and barriers on the same structures lay within 3% of these. In 19 walls a search three times as wide changed no energy by over 0.1%, and lowered no barrier by over 3.4 mJ/m² (7%). In short cells of 17 wurtzites and PbTiO₃ the RPA's wall energies lay 3 to 14% over r²SCAN's, and its barriers within 9%. In AgI, CuI and CuBr its energies were 25 to 290% higher, and its barriers up to 41%. In nine fluorites its energies lay within 3%, but for the Pbca wall's, which were about 10 mJ/m² (35 to 71%) lower, and its barriers were up to 54% higher. In longer cells GaN's values moved by under 1%, and the energy and barrier of PbTiO₃'s 90° wall by 1.5 and 11%.", "series": ["The 180° wall on (100), with the tetragonal pattern reversed and the polar layers in register, moving so that the threefold oxygens pass through the cations' plane, into the next tetrahedron along c, in bulk HfO₂ that is strained across its polar axis, changing the strain along a"], "lab_check": "No measured wall energy, barrier or binding energy was found for HfO₂ or ZrO₂, so these values are unchecked. Of the first twelve 180° walls calculated in Hf₀.₅Zr₀.₅O₂, the main method's lowest is the one that is locally Pbca, which is the one that has been imaged (PMC8814215). That is a weak test, since earlier calculations agree. A preprint's line scans find more La at two of HfO₂'s walls than in the domains (arXiv:2603.15041), and our mark, set beforehand, was that La paired with a vacancy binds by over 0.05 eV at more than half of the walls. It does so at four of the six that were calculated, one of them by only 0.07 eV, and the other two give no binding, since the vacancy hops. That too is weak, as it tests only a sign, and our rule for telling a hop was settled after those runs.", "wall_energy_mJ_per_m2": {"r²SCAN+rVV10": 328.1, "r²SCAN": 359.8, "PBEsol": 317.6, "LDA": 301.0, "HSE06": 381.8}, "energy_of_the_higher_form_that_the_plain_join_relaxed_to_mJ_per_m2": {"r²SCAN+rVV10": 341.5, "LDA": 316.6, "HSE06": 390.8}, "barrier_to_one_step_mJ_per_m2": {"r²SCAN+rVV10": 27.1, "r²SCAN": 27.5, "PBEsol": 29.8, "LDA": 33.8, "HSE06": 29.5}, "agreement": "The methods agree on the sign of the wall's energy, and span 21% of the largest value. The methods agree on the sign of the barrier, and span 20% of the largest value.", "frame": "The wall lies in the xy plane, with the domain A above it and B below, and a step moves it upwards, so that B grows. From the non-polar parent, A's cations are shifted against its anions towards +x, and B's towards −x, and at a 90° wall both towards +z as well. A row is a line of atoms along x.", "in_r²SCAN+rVV10": {"single_domain": {"lattice_Å": {"a": 5.388, "b": 5.018, "c": 5.007}, "tensile_stress_GPa": {"a": 9.7, "b": 2.9, "c": 0.0}, "change_of_polarisation_as_the_wall_passes_by_Berry_phases_µC_per_cm2": 142.9}, "expansion_across_the_wall_pm": -10, "offset_of_A's_cation_lattice_from_B's_along_x_and_y_pm": [-21, 0], "rows_across_the_wall": {"columns": "element, height above the wall (Å), shift along x (Å) from the middle of its four cations in the cubic parent", "rows": ["O -8.1 0.559", "O -8.1 -0.016", "O -5.4 0.574", "O -5.4 -0.016", "O -2.7 0.642", "O -2.7 -0.024", "O 0.0 -1.251", "O 0.0 0.000", "O 2.7 -0.642", "O 2.7 0.024", "O 5.4 -0.574", "O 5.4 0.016", "O 8.1 -0.559", "O 8.1 0.016"]}, "bonds_and_charges": {"about": "An ion's neighbours are the counter-ions within 1.27 times the mean of its three shortest bonds.", "in_a_domain": {"Hf": {"ions_by_number_of_neighbours": {"7": 4}, "shortest_mean_longest_bond_Å": [2.031, 2.16, 2.314], "least_and_most_Bader_charge": [2.73, 2.73]}, "O": {"least_and_most_Bader_charge": [-1.37, -1.36]}}, "within_2.9_Å_of_the_wall": {"O": {"least_and_most_Bader_charge": [-1.38, -1.35]}, "Hf": {"ions_by_number_of_neighbours": {"7": 4}, "shortest_mean_longest_bond_Å": [2.02, 2.168, 2.309], "least_and_most_Bader_charge": [2.73, 2.73]}}, "the_same_at_the_top_of_the_step": {"O": {"least_and_most_Bader_charge": [-1.38, -1.35]}, "Hf": {"ions_by_number_of_neighbours": {"6": 1, "7": 3}, "shortest_mean_longest_bond_Å": [2.006, 2.158, 2.291], "least_and_most_Bader_charge": [2.72, 2.73]}}}, "step": {"wall's_area_in_the_cell_Å2": 25.1, "images'_energies_meV": [0, 13, 42, 35, 27, 38, 43, 14, 0], "share_of_the_step's_dipole_by_formal_charges": [0.0, 0.1, 0.28, 0.39, 0.53, 0.65, 0.72, 0.9, 1.0], "furthest_move": "O, by 0.71 Å", "order": "The cell's 2 moving rows go partly out of step.", "field_that_would_tilt_every_image_below_the_start_to_first_order_MV_per_cm": 2.5}}, "in_r²SCAN": {"lattice_Å": {"a": 5.404, "b": 5.03, "c": 5.028}, "tensile_stress_GPa": {"a": 8.7, "b": 2.6, "c": 0.0}, "change_of_polarisation_as_the_wall_passes_by_Berry_phases_µC_per_cm2": 148.5}, "in_PBEsol": {"lattice_Å": {"a": 5.385, "b": 5.018, "c": 5.003}, "tensile_stress_GPa": {"a": 9.2, "b": 2.8, "c": 0.0}, "change_of_polarisation_as_the_wall_passes_by_Berry_phases_µC_per_cm2": 142.2}, "band_edges": {"about": "On the k-mesh, with the potentials lined up in the middles of the domains.", "r²SCAN+rVV10": {"gap_of_a_single_domain_eV": 4.978, "gap_of_the_cell_with_walls_eV": 4.588, "shifts_of_its_valence_and_conduction_edges_eV": [0.28, -0.11]}, "HSE06": {"gap_of_a_single_domain_eV": 6.114, "gap_of_the_cell_with_walls_eV": 5.713, "shifts_of_its_valence_and_conduction_edges_eV": [0.28, -0.12]}}, "structure_in_r²SCAN+rVV10": {"about": "The atoms within 5.5 Å of the plane where the domains were joined, in Å.", "cell": [[5.007, 0.0, 0.0], [0.0, 5.018, 0.0], [-0.078, -0.098, 53.677]], "atoms": ["Hf 0.107 -0.078 -5.161", "O 1.343 3.573 -3.898", "O 3.845 3.583 -4.116", "O -0.563 0.899 -3.341", "O 1.924 0.906 -4.633", "Hf 0.115 2.607 -2.474", "Hf 2.607 -0.084 -2.839", "O 1.339 3.996 -1.255", "O 3.842 3.948 -1.412", "O -0.460 1.667 -0.606", "O 1.966 1.646 -1.971", "Hf 0.132 -0.105 0.190", "Hf 2.597 2.592 -0.165", "O 1.245 3.359 1.348", "O 3.748 3.678 1.348", "O 0.256 0.758 2.096", "O 2.235 0.758 0.599", "Hf -0.107 2.592 2.860", "Hf 2.357 -0.106 2.505", "O 1.151 3.995 3.951", "O 3.655 3.947 4.107", "O 0.523 1.645 4.666", "O 2.951 1.666 3.302", "Hf 2.375 2.605 5.170"]}, "run_times": ["r²SCAN+rVV10 relaxation of the unit cell in our DFT code, with starts or steps proposed by the learned potential PET-MAD, and its Berry phases, 2 runs (12 atoms): 73 to 79 s each on 8 vCPUs (AMD EPYC).", "r²SCAN+rVV10 relaxations and elastic bands of a clean wall in our DFT code, with starts or steps proposed by the learned potential PET-MAD and a rough term for long-range fields (120 atoms): 3,044 s on 16 vCPUs (AMD EPYC).", "r²SCAN+rVV10 single points in our DFT code, with a search for lower electronic states (120 atoms): 2,227 s on 16 vCPUs (Intel Xeon).", "LDA relaxation of the unit cell in our DFT code, with starts or steps proposed by the learned potential PET-MAD, and its Berry phases, 2 runs (12 atoms): 55 to 171 s each on 8 vCPUs (AMD EPYC, Intel Xeon).", "LDA single points in our DFT code, with a search for lower electronic states (120 atoms): 301 s on 16 vCPUs (AMD EPYC).", "HSE06 relaxation of the unit cell in our DFT code, with starts or steps proposed by the learned potential PET-MAD, 2 runs (12 atoms): 63 to 135 s each on 8 vCPUs (AMD EPYC).", "HSE06 single points in our DFT code, with a search for lower electronic states (120 atoms): 12,702 s on 32 vCPUs (Intel Xeon).", "r²SCAN relaxation of the unit cell in our DFT code, with starts or steps proposed by the learned potential PET-MAD, and its Berry phases, 2 runs (12 atoms): 61 to 83 s each on 8 vCPUs (AMD EPYC).", "r²SCAN relaxations and elastic bands of a clean wall in our DFT code, with starts or steps proposed by the learned potential PET-MAD and a rough term for long-range fields (120 atoms): 4,310 s on 16 vCPUs (Intel Xeon).", "r²SCAN single points in our DFT code, with a search for lower electronic states (120 atoms): 967 s on 16 vCPUs (AMD EPYC).", "PBEsol relaxation of the unit cell in our DFT code, with starts or steps proposed by the learned potential PET-MAD, and its Berry phases, 2 runs (12 atoms): 63 to 91 s each on 8 vCPUs (AMD EPYC).", "PBEsol relaxations and elastic bands of a clean wall in our DFT code, with starts or steps proposed by the learned potential PET-MAD and a rough term for long-range fields (120 atoms): 2,486 s on 16 vCPUs (Intel Xeon).", "PBEsol single points in our DFT code, with a search for lower electronic states (120 atoms): 253 s on 16 vCPUs (AMD EPYC)."]}